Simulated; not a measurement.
{"formula": "V2RuRh9", "space_group": "P4/mmm", "property": "Bader charges", "method": {"name": "r²SCAN, with Bader's analysis of the density", "program": "our DFT code", "known_error": "In our tests on over 100 crystals, our DFT code's and VASP's mean charges of an element differed by 0.01 e in the median, and by about 0.3 e at most, in perchlorates, where our DFT code's match a calculation with all the electrons."}, "notes": ["Sites are numbered by element in the order of the structure's list, and are given only where an element's atoms differ by 0.05 e or more.", "A Bader charge is not an oxidation state: in a salt it's usually smaller, and in an alloy it also counts how the atoms share the space.", "Our own script averages the atoms' charges, and gives any maximum of the density on a bond between two like atoms of a non-metal or metalloid to those atoms.", "Electrons between the atoms, as in an electride, count as an atom's unless the density has a maximum there.", "The remaining notes are on the crystal's structure and ground state.", "r²SCAN can give a metal moments that are too large, or that the real one lacks, and can choose the wrong order."], "caution": "The crystal's structure or ground state is in some doubt; see the notes after the results.", "structure": {"cell": {"a": 3.781, "c": 11.361}, "sites": [["V", "2g", 0, 0, 0.3351], ["Ru", "1a", 0, 0, 0], ["Rh", "1c", 0.5, 0.5, 0], ["Rh", "2e", 0, 0.5, 0.5], ["Rh", "2h", 0.5, 0.5, 0.3339], ["Rh", "4i", 0, 0.5, 0.1692]], "relaxed_in": "r²SCAN", "starting_structure": "a calculated one from the Alexandria database"}, "values": {"mean_charges_e": {"V": 1.29, "Ru": 0.23, "Rh": -0.31}, "charges_of_unlike_sites_e": {"Rh1": -0.11, "Rh2": -0.43, "Rh3": -0.41, "Rh4": -0.26}, "mean_basin_volumes_Å3": {"V": 9.1, "Ru": 13.6, "Rh": 14.5}}, "ground_state": {"method": "r²SCAN", "program": "our DFT code", "energy_above_hull_meV_per_atom": 39, "magnetic_order": "antiferromagnetic"}, "notes_on_the_results": {"notes": ["The remaining notes are on the crystal's structure and ground state.", "The ground state leaves out spin–orbit coupling, which is strong on Ru, and can change or remove the moments, and with them the order and any gap."]}, "run_times": {"this_property": ["Our DFT code, r²SCAN single point with Bader charges (24 atoms, 243 k-points, spin-polarised): 29 s on 16 vCPUs (AMD EPYC)."]}}